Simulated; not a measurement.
{"formula": "Sr2Y2Si2O", "space_group": "I4/mmm", "property": "relaxed structure and formation energy", "method": {"name": "r²SCAN", "program": "dft", "known_error": "On alloys and other crystals with few anions or none in our tests, it missed measured formation enthalpies by 0.05 eV per atom and volumes by 1.5% on average. Its competing phases and elements may have used any of our builds. Put on one zero, their energies agreed within 0.13 meV per atom in nine of ten, but about one magnetic run in fifty ended in another state."}, "notes": ["A learned potential took the relaxation's first steps, and DFT finished it. No distortion of lower symmetry was looked for, except any that an order of spins or orbitals brings, so the crystal may be unstable against one.", "The hull is built from a list of measured and predicted phases of these elements, in the same method. Most of those were relaxed by a learned potential and then loosely by DFT, which in a few left the potential's cell as it was.", "In our tests the cohesive energies of 22 transition metals missed by 0.4 eV per atom on average, and a compound carries its elements' errors in proportion.", "Our list of phases has no other structure of this formula, so none was compared."], "caution": "Some of these results are doubtful; see the notes after them.", "values": {"formation_energy_eV_per_atom": -1.432, "energy_above_hull_meV_per_atom": 0, "cohesive_energy_eV_per_atom": 4.86, "band_gap_eV": 0.0, "states_at_fermi_level_per_eV_per_atom": 0.09, "unenhanced_sommerfeld_coefficient_mJ_per_K2_per_mol_of_atoms": 0.2, "density_g_per_cm3": 3.98, "volume_Å3_per_atom": 25.32, "magnetic_order": "none", "dimensions_of_bonding": 3, "is_polar": false, "nearest_neighbours_Å": {"Y–O": 2.32, "Sr–O": 2.89, "Y–Si": 3.07}, "neighbours": {"Sr": "1 O at 2.89 Å and 5 Si (1 at 3.34 and 4 at 3.39 Å)", "Y": "2 O at 2.32 Å (180° apart), 4 Si at 3.07 Å and 4 Y at 3.28 Å", "Si": "4 Y at 3.07 Å and 5 Sr (1 at 3.34 and 4 at 3.39 Å)", "O": "4 Y at 2.32 Å and 2 Sr at 2.89 Å [OY₄Sr₂ octahedron, uneven bonds]"}, "shortest_distances_of_other_pairs_Å": {"Sr–Y": 3.7}, "lowest_mixture_of_other_formulas": [{"formula": "Sr2Si", "space_group": "Pnma", "share_of_atoms": 0.429, "formation_energy_eV_per_atom": -0.463, "structure_is_from": "the Materials Project"}, {"formula": "Y2O3", "space_group": "Ia-3", "share_of_atoms": 0.238, "formation_energy_eV_per_atom": -3.871, "structure_is_from": "the Materials Project"}, {"formula": "Y5Si3", "space_group": "P6_3/mcm", "share_of_atoms": 0.191, "formation_energy_eV_per_atom": -0.784, "structure_is_from": "the Materials Project"}, {"formula": "YSi", "space_group": "Cmcm", "share_of_atoms": 0.143, "formation_energy_eV_per_atom": -0.9, "structure_is_from": "the Materials Project"}], "energy_above_that_mixture_meV_per_atom": -34}, "structure": {"cell": {"a": 4.638, "c": 16.476}, "sites": [["Sr", "4e", 0, 0, 0.1752], ["Y", "4c", 0, 0.5, 0], ["Si", "4e", 0, 0, 0.3778], ["O", "2a", 0, 0, 0]], "relaxed_in": "r²SCAN", "before_relaxation": {"source": "a guess, made by putting other elements into a known structure and scaling its cell", "space_group": "I4/mmm", "cell": {"a": 4.539, "c": 17.07}, "sites": [["Sr", "4e", 0, 0, 0.1682], ["Y", "4c", 0, 0.5, 0], ["Si", "4e", 0, 0, 0.379], ["O", "2a", 0, 0, 0]]}}, "notes_on_the_results": {"notes": ["The states at the Fermi level are averaged over about 0.1 eV. Its bands overlap so little that this average may be what gives it most of them, so they and the Sommerfeld coefficient are only rough.", "The formation energy is relative to fcc Sr (ferromagnetic in r²SCAN, unlike the real metal; the moments lower that metal by about 8 meV per Sr atom), hcp Y (ferromagnetic in r²SCAN, unlike the real metal; the moments lower that metal by about 40 meV per Y atom), diamond Si and O₂ molecules.", "No moments survive from a start with parallel spins.", "It has no gap, as the valence and conduction bands overlap, by at least 0.14 eV.", "Its bands, in r²SCAN, touch or overlap only slightly, and that functional can close a real gap."]}, "run_times": {"relaxation_and_ground_state": ["The learned potential PET-MAD, first guess at the structure, which DFT may not use (7 atoms): 10 s on 4 vCPUs (AMD EPYC).", "r²SCAN single point, 4 runs (7 atoms): from 6 s (243 k-points, light settings) to 10 s (512 k-points) on 4 vCPUs (AMD EPYC), summing to 33 s.", "r²SCAN relaxation (7 atoms, 243 k-points, 5 steps): 10 s on 4 vCPUs (AMD EPYC).", "r²SCAN single point with band energies, 2 runs (7 atoms, 243 k-points): 7 s (bands at 17 k-points) and 13 s (bands at 127 k-points) on 4 vCPUs (AMD EPYC).", "r²SCAN single point with band energies (7 atoms, 243 k-points, bands at 388 k-points): 7 s on 16 vCPUs (AMD EPYC).", "Together these used 6.7 vCPU-minutes."]}}